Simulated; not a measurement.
{"formula": "Ta2Ir2SnSi", "space_group": "Pm", "property": "orbital make-up of the electronic states", "method": {"name": "r²SCAN, with Löwdin's projections of the states", "program": "our DFT code", "known_error": "In our tests on 61 crystals, our DFT code and VASP agreed within 0.05 eV on a centre and 1 point on a share nine times in ten, but another choice of orbitals often changes a share by 10 to 60% of itself, and typically moves a centre by 0.1 eV, or by 0.3 for an early metal's d and 0.7 for a metal's p."}, "notes": ["Our DFT code projects the states on free atoms' orbitals, made orthogonal by Löwdin's method, and our own script averages over energy, so counts and shares are approximate.", "A shell's centre is the mean energy of the middle 80% of its filled states, over all its element's atoms, and its marks are the means around their 10% and 90% points. Its count includes its share of the bonds, so a formally empty shell has one too.", "Energies are from the valence-band top, and states are counted down to −12 eV, or −17 for Ta 5d, Sn 5s, Sn 5p and Si 3p. A shell may have gaps between its marks, so its centre is a mean and needn't be a level. Weight in a distant band can pull a mark far out, and the centre too.", "The shares of the highest filled and the lowest empty state are means over any states that are degenerate with them. Those within 0.3 eV can differ, since a flatter band nearby can outweigh that state.", "The rest of the states lies in shells that aren't named, such as most elements' outer s, or in no orbital, as between the atoms. Most metals' empty p shells aren't projected on, so their neighbours' counts and shares take in part of that weight.", "These states are calculated without spin–orbit coupling, which would split Ir 5d, Sn 5p and Ta 5d.", "The remaining notes are on the crystal's structure and ground state.", "In an intermetallic compound, boride, carbide or silicide of a transition metal, the gap in r²SCAN can be too wide as well as too narrow."], "values": {"filled_shells": {"Ta 5d": {"electrons_per_atom": 3.8, "centre_eV": -2.35, "lower_mark_eV": -5.6, "upper_mark_eV": -0.4}, "Ir 5d": {"electrons_per_atom": 7.9, "centre_eV": -3.31, "lower_mark_eV": -4.9, "upper_mark_eV": -1.6}, "Sn 5s": {"electrons_per_atom": 1.3, "centre_eV": -7.98, "lower_mark_eV": -9.5, "upper_mark_eV": -2.9}, "Sn 5p": {"electrons_per_atom": 3.0, "centre_eV": -3.12, "lower_mark_eV": -5.7, "upper_mark_eV": -0.5}, "Si 3p": {"electrons_per_atom": 3.0, "centre_eV": -3.18, "lower_mark_eV": -5.6, "upper_mark_eV": -0.6}}, "shares_within_0.3_eV_of_the_valence_band_top_percent": {"Ta 5d": 41, "Ir 5d": 28, "Sn 5p": 14, "Si 3p": 10, "the rest": 8}, "shares_within_0.3_eV_of_the_conduction_band_bottom_percent": {"Ta 5d": 90, "Ir 5d": 2, "Si 3p": 2, "Sn 5p": 2, "the rest": 4}, "shares_of_the_highest_filled_state_percent": {"Ta 5d": 40, "Ir 5d": 35, "Si 3p": 10, "Sn 5p": 6, "the rest": 9}, "shares_of_the_lowest_empty_state_percent": {"Ta 5d": 96, "the rest": 3}}, "structure": {"cell": {"a": 10.49, "b": 4.279, "c": 10.511, "beta": 109.46}, "sites": [["Ta", "1a", 0, 0, 0], ["Ta", "1a", 0.2433, 0, 0.7532], ["Ta", "1a", 0.4924, 0, 0.487], ["Ta", "1a", 0.7507, 0, 0.247], ["Ta", "1b", 0.1212, 0.5, 0.3647], ["Ta", "1b", 0.3694, 0.5, 0.1214], ["Ta", "1b", 0.6266, 0.5, 0.8763], ["Ta", "1b", 0.8677, 0.5, 0.6211], ["Ir", "1a", 0.0007, 0, 0.2415], ["Ir", "1a", 0.2413, 0, 0.9996], ["Ir", "1a", 0.497, 0, 0.7476], ["Ir", "1a", 0.7364, 0, 0.4872], ["Ir", "1b", 0.1184, 0.5, 0.6333], ["Ir", "1b", 0.3683, 0.5, 0.3602], ["Ir", "1b", 0.6326, 0.5, 0.1302], ["Ir", "1b", 0.8799, 0.5, 0.8802], ["Sn", "1a", 0.4979, 0, -0.0001], ["Sn", "1a", 0.7474, 0, 0.746], ["Sn", "1a", 0.9965, 0, 0.4962], ["Sn", "1b", 0.3685, 0.5, 0.6189], ["Si", "1a", 0.2462, 0, 0.2441], ["Si", "1b", 0.1202, 0.5, 0.8749], ["Si", "1b", 0.6209, 0.5, 0.368], ["Si", "1b", 0.8747, 0.5, 0.1223]], "relaxed_in": "r²SCAN", "starting_structure": "a calculated one from the Open Quantum Materials Database"}, "ground_state": {"method": "r²SCAN", "program": "our DFT code", "energy_above_hull_meV_per_atom": 47, "magnetic_order": "none"}, "run_times": {"this_property": ["Our DFT code, r²SCAN single point with density of states (24 atoms, 54 k-points, 468-point k-mesh for the density of states): 3.3 min on 16 vCPUs (AMD EPYC)."]}}